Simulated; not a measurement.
{"material": "amorphous Sb₂₃Ge₇S₅₀Se₂₀", "nominal_atomic_percent": {"Ge": 7.0, "S": 50.0, "Sb": 23.0, "Se": 20.0}, "how_its_cells_were_made": "A learned potential (a NEP) cooled 6 melts of about 100 atoms (starting temperature 1200 K) at 0.7 K/ps, under 0.3 GPa, and another, PET-MAD, annealed them. VASP, in r²SCAN+rVV10 without spin, then relaxed each glass's atoms and volume at 0 K. The melts were cooled under a load, which was chosen to bring six trial glasses near their measured densities. So fast a quench leaves more disorder than a real glass has, and the composition may really crystallise or unmix.", "cell": "Number 5 of 6. One cell's values scatter about the glass's.", "atoms_in_the_cell": {"Ge": 7, "S": 49, "Sb": 22, "Se": 20}, "structure": {"method": "A learned potential's quench, last relaxed in r²SCAN+rVV10 by our DFT code.", "cubic_cell_side_angstrom": 13.987, "positions_angstrom": {"Ge": [[1.08, 4.65, 0.18], [1.23, 12.62, 2.82], [10.11, 4.87, 13.02], [1.32, 2.5, 9.11], [6.3, 9.58, 13.93], [7.11, 3.95, 12.04], [2.71, 0.27, 7.54]], "S": [[12.26, 12.91, 13.65], [11.78, 10.22, 5.77], [11.84, 6.82, 4.3], [3.67, 11.07, 9.26], [10.66, 9.92, 7.5], [9.37, 0.81, 0.78], [11.95, 2.72, 3.6], [10.78, 6.69, 11.99], [1.76, 8.91, 0.95], [1.55, 12.49, 6.8], [6.68, 11.49, 0.99], [7.92, 4.39, 6.42], [10.37, 10.56, 1.39], [4.75, 13.62, 7.02], [8.43, 10.7, 4.49], [2.27, 9.14, 2.9], [10.17, 3.21, 11.46], [10.03, 2.07, 7.91], [3.32, 4.71, 0.12], [5.29, 4.93, 11.35], [5.91, 7.48, 6.52], [9.02, 5.33, 3.27], [5.0, 7.89, 9.8], [11.31, 10.01, 11.91], [4.25, 13.46, 12.32], [4.59, 9.96, 12.54], [7.39, 6.48, 3.51], [10.03, 2.07, 4.14], [6.89, 10.64, 7.6], [0.64, 5.64, 7.15], [12.71, 0.36, 6.19], [10.26, 5.65, 4.95], [8.18, 9.01, 12.89], [1.61, 9.21, 6.58], [2.34, 0.61, 9.76], [13.45, 7.76, 9.99], [13.11, 2.28, 9.42], [6.87, 1.84, 12.65], [4.56, 4.69, 7.57], [8.57, 3.9, 10.32], [8.01, 5.16, 13.68], [11.85, 11.36, 10.47], [1.69, 0.44, 4.01], [13.24, 11.7, 3.03], [8.5, 8.05, 9.17], [1.52, 13.48, 0.74], [11.35, 4.21, 0.73], [7.59, 13.89, 3.54], [12.64, 1.35, 2.25]], "Sb": [[12.74, 10.71, 0.73], [11.53, 1.85, 0.01], [12.29, 2.69, 7.13], [3.43, 3.24, 12.08], [12.79, 7.22, 7.45], [3.69, 11.2, 6.78], [5.92, 5.3, 5.25], [12.78, 5.51, 11.05], [6.75, 9.64, 9.89], [9.8, 13.61, 7.9], [2.49, 1.49, 1.87], [6.95, 2.15, 6.33], [8.45, 8.96, 6.66], [2.59, 7.15, 7.25], [6.44, 6.23, 8.68], [3.53, 7.83, 13.39], [10.06, 13.88, 2.91], [13.46, 12.98, 11.52], [9.43, 11.17, 13.17], [1.32, 10.5, 9.39], [4.27, 12.25, 0.57], [7.03, 0.85, 10.4]], "Se": [[1.22, 11.17, 12.0], [1.88, 2.38, 6.81], [6.07, 12.66, 11.42], [2.17, 4.37, 3.92], [0.13, 6.55, 13.17], [1.69, 7.94, 10.1], [12.31, 13.0, 7.85], [2.09, 4.48, 10.18], [5.43, 7.74, 1.14], [11.19, 5.52, 8.4], [0.46, 5.07, 2.49], [0.66, 2.59, 13.15], [5.31, 2.77, 8.32], [3.08, 11.17, 3.37], [4.92, 0.54, 1.73], [3.43, 6.31, 4.42], [11.03, 8.93, 4.15], [5.45, 2.88, 4.36], [7.62, 12.53, 5.26], [9.24, 13.44, 10.46]]}}, "density": {"method": "The volume that VASP's r²SCAN+rVV10 gave after the learned potential's quench.", "known_error": "It was about 4% under the measured density in 32 chalcogenide glasses and films.", "g_per_cm3": 3.85}, "thermal_conductivity": {"method": "Calculated by the harmonic theory of Allen and Feldman, in r²SCAN+rVV10 without spin, by our plane-wave PAW DFT code. That relaxed the cell's atoms again at its volume, to 0.003 eV/Å, and found its force constants by perturbation theory, at 300 eV and Γ. They were interpolated to 4×4×4 wavevectors. The long-ranged forces of the Born charges are left out in this cell, where the filled and empty levels at that k-point, which may be a defect's, lie within 0.5 eV, and the levels there are smeared by 0.05 eV. A mode's diffusivity sums its couplings to the others by the heat flux, and we gave that sum's delta function a Gaussian's standard deviation of 0.49 meV, which is four spacings of the lower half of the modes. The modes have Bose–Einstein statistics, and the structure is frozen at every temperature. Anharmonicity, the long free paths of sound waves, any electrons' heat and a film's interfaces are left out.", "known_error": "It usually reads low, and it failed its check on changes. For about 35 chalcogenide glasses and films at room temperature, it gave a median of about 0.75 of the measured value, and 0.6 to 1.15 for eight in ten. Most bulk selenides read about 0.7, as did Ge₂Sb₂Te₅, the best-measured film, while one laboratory's films and two Te-rich glasses mostly read high. It followed the changes among bulk Ge–Ga–Se glasses, but among like tellurides it did worse than assuming none. Other temperatures are unchecked, and many such glasses soften or crystallise below 600 K.", "at_300_k_w_per_m_k": 0.144, "along_x_y_and_z_at_300_k_w_per_m_k": [0.166, 0.136, 0.129], "by_temperature_w_per_m_k": {"100 K": 0.129, "150 K": 0.137, "200 K": 0.141, "250 K": 0.142, "300 K": 0.144, "400 K": 0.145, "500 K": 0.145, "600 K": 0.146}}, "run_times": ["r²SCAN+rVV10 relaxation, perturbation theory and Allen–Feldman sums in our DFT code (98 atoms): 666 s on 16 vCPUs (AMD EPYC)."]}